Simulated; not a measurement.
{"formula": "MoPd14Cu", "space_group": "P4/mmm", "property": "Bader charges", "method": {"name": "r²SCAN, with Bader's analysis of the density", "program": "our DFT code", "known_error": "In our tests on over 100 crystals, our DFT code's and VASP's mean charges of an element differed by 0.01 e in the median, and by about 0.3 e at most, in perchlorates, where our DFT code's match a calculation with all the electrons."}, "notes": ["Sites are numbered by element in the order of the structure's list, and are given only where an element's atoms differ by 0.05 e or more.", "A Bader charge is not an oxidation state: in a salt it's usually smaller, and in an alloy it also counts how the atoms share the space.", "Our own script averages the atoms' charges, and gives any maximum of the density on a bond between two like atoms of a non-metal or metalloid to those atoms.", "Electrons between the atoms, as in an electride, count as an atom's unless the density has a maximum there."], "structure": {"cell": {"a": 5.531, "c": 7.7}, "sites": [["Mo", "1a", 0, 0, 0], ["Pd", "1b", 0, 0, 0.5], ["Pd", "1d", 0.5, 0.5, 0.5], ["Pd", "2e", 0, 0.5, 0.5], ["Pd", "2f", 0, 0.5, 0], ["Pd", "8r", 0.2487, 0.2487, 0.2413], ["Cu", "1c", 0.5, 0.5, 0]], "relaxed_in": "r²SCAN", "starting_structure": "a calculated one from the Alexandria database"}, "values": {"mean_charges_e": {"Mo": 1.13, "Pd": -0.1, "Cu": 0.32}, "charges_of_unlike_sites_e": {"Pd1": 0.0, "Pd2": -0.09, "Pd3": -0.04, "Pd4": -0.17, "Pd5": -0.12}, "mean_basin_volumes_Å3": {"Mo": 13.0, "Pd": 15.1, "Cu": 11.2}}, "ground_state": {"method": "r²SCAN", "program": "our DFT code", "energy_above_hull_meV_per_atom": 17, "magnetic_order": "none"}, "run_times": {"this_property": ["Our DFT code, r²SCAN single point with Bader charges (16 atoms, 864 k-points): 49 s on 16 vCPUs (Intel Xeon)."]}}